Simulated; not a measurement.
{"series": "Ions by the loss of Br from MBr3(py), in the gas", "what_changes": "the central atom, M", "about": "These values are gathered from the members' own records, and the series may have further members that aren't given here. A pair of members is compared in the methods that have both. The methods disagree on it if two put it in opposite orders, each by more than any stated margin, and it's otherwise too close to tell if one is within that margin. Signs are counted likewise. A percentage is null where the mean size is within the margin. Agreement between methods doesn't show that they're right.", "quantities": [{"quantity": "the threshold at 0 K of dissociative attachment, with the electron on what is lost, in eV", "methods_and_checks": ["A threshold is the least energy that an electron has to bring for the parts at rest, with no barrier or resonance calculated, and a negative one means that the step gives out energy. Single points in PySCF, in a triple-zeta basis with diffuse functions (quadruple zeta for CCSD(T)), on ωB97X-D3(BJ) structures, with a shared spin–orbit shift and, unless the value is vertical, zero-point energy. A member may never have been made. Each ion has the lowest form that any start reached. Other isomers weren't searched for, and may lie lower. Thresholds of attachment aren't checked against measurements."], "members": [{"member": "e⁻ + BBr3(py) → BBr2(py) + Br⁻", "note": "In the reference determinant of B2GP-PLYP-D3(BJ), BBr2(py) is a mixture of spins (⟨S²⟩ is 0.90, against 0.75 for a pure doublet), which makes B2GP-PLYP-D3(BJ) less sure.", "ωB97M-V": -0.29, "PBE0-D3(BJ)": -0.35, "r²SCAN-D4": -0.49, "B2GP-PLYP-D3(BJ)": -0.12, "CCSD(T)": -0.24}, {"member": "e⁻ + AlBr3(py) → AlBr2(py) + Br⁻", "ωB97M-V": 1.38, "PBE0-D3(BJ)": 1.2, "r²SCAN-D4": 1.13, "B2GP-PLYP-D3(BJ)": 1.35, "CCSD(T)": 1.31}, {"member": "e⁻ + GaBr3(py) → GaBr2(py) + Br⁻", "ωB97M-V": 0.54, "PBE0-D3(BJ)": 0.53, "r²SCAN-D4": 0.46, "B2GP-PLYP-D3(BJ)": 0.65}, {"member": "e⁻ + InBr3(py) → InBr2(py) + Br⁻", "ωB97M-V": 0.21, "PBE0-D3(BJ)": 0.18, "r²SCAN-D4": 0.11, "B2GP-PLYP-D3(BJ)": 0.27}], "agreement": {"margin": 0.05, "all methods": {"on_each_member's_sign": {"agree": 4, "disagree": 0}, "on_each_pair's_order": {"agree": 6, "disagree": 0}}, "PBE0-D3(BJ) against ωB97M-V": {"on_each_member's_sign": {"agree": 4, "disagree": 0}, "on_each_pair's_order": {"agree": 6, "disagree": 0}, "mean_difference": -0.07, "mean_absolute_difference_as_percent_of_the_mean_size": 11.6, "mean_absolute_difference_in_changes_between_members_as_percent_of_their_mean_size": 10.1}, "r²SCAN-D4 against ωB97M-V": {"on_each_member's_sign": {"agree": 4, "disagree": 0}, "on_each_pair's_order": {"agree": 6, "disagree": 0}, "mean_difference": -0.158, "mean_absolute_difference_as_percent_of_the_mean_size": 26.0, "mean_absolute_difference_in_changes_between_members_as_percent_of_their_mean_size": 11.4}, "B2GP-PLYP-D3(BJ) against ωB97M-V": {"on_each_member's_sign": {"agree": 4, "disagree": 0}, "on_each_pair's_order": {"agree": 6, "disagree": 0}, "mean_difference": 0.0775, "mean_absolute_difference_as_percent_of_the_mean_size": 15.3, "mean_absolute_difference_in_changes_between_members_as_percent_of_their_mean_size": 12.2}, "CCSD(T) against ωB97M-V": {"on_each_member's_sign": {"agree": 2, "disagree": 0}, "on_each_pair's_order": {"agree": 1, "disagree": 0}, "mean_difference": -0.01, "mean_absolute_difference_as_percent_of_the_mean_size": 7.2, "mean_absolute_difference_in_changes_between_members_as_percent_of_their_mean_size": 7.2}}}, {"quantity": "the threshold at 0 K of dissociative ionisation, in eV", "methods_and_checks": ["A threshold is the least energy that an electron has to bring for the parts at rest, with no barrier or resonance calculated, and a negative one means that the step gives out energy. Single points in PySCF, in a triple-zeta basis with diffuse functions (quadruple zeta for CCSD(T)), on ωB97X-D3(BJ) structures, with a shared spin–orbit shift and, unless the value is vertical, zero-point energy. A member may never have been made. Each ion has the lowest form that any start reached. Other isomers weren't searched for, and may lie lower. The check that follows covers only the members that are marked as within it. On 16 measured thresholds of dissociative ionisation (of halomethanes, three hydrides and three carbonyls), ωB97M-V is off by a mean of 0.25 eV (2.1%), which passes the limit of 3% that was set beforehand, as do its trends."], "members": [{"member": "e⁻ + BBr3(py) → BBr2(py)⁺ + Br + 2 e⁻", "ωB97M-V": 8.98, "PBE0-D3(BJ)": 9.06, "r²SCAN-D4": 9.05, "B2GP-PLYP-D3(BJ)": 8.99, "CCSD(T)": 9.07}, {"member": "e⁻ + AlBr3(py) → AlBr2(py)⁺ + Br + 2 e⁻", "ωB97M-V": 9.96, "PBE0-D3(BJ)": 10.02, "r²SCAN-D4": 10.07, "B2GP-PLYP-D3(BJ)": 9.99, "CCSD(T)": 10.04}, {"member": "e⁻ + GaBr3(py) → GaBr2(py)⁺ + Br + 2 e⁻", "ωB97M-V": 9.72, "PBE0-D3(BJ)": 9.77, "r²SCAN-D4": 9.85, "B2GP-PLYP-D3(BJ)": 9.77}, {"member": "e⁻ + InBr3(py) → InBr2(py)⁺ + Br + 2 e⁻", "ωB97M-V": 9.74, "PBE0-D3(BJ)": 9.76, "r²SCAN-D4": 9.85, "B2GP-PLYP-D3(BJ)": 9.78}], "agreement": {"margin": 0.05, "all methods": {"on_each_member's_sign": {"agree": 4, "disagree": 0}, "on_each_pair's_order": {"agree": 5, "disagree": 0, "too_close_to_tell": 1}}, "PBE0-D3(BJ) against ωB97M-V": {"on_each_member's_sign": {"agree": 4, "disagree": 0}, "on_each_pair's_order": {"agree": 5, "disagree": 0, "too_close_to_tell": 1}, "mean_difference": 0.0525, "mean_absolute_difference_as_percent_of_the_mean_size": 0.5, "mean_absolute_difference_in_changes_between_members_as_percent_of_their_mean_size": 6.4}, "r²SCAN-D4 against ωB97M-V": {"on_each_member's_sign": {"agree": 4, "disagree": 0}, "on_each_pair's_order": {"agree": 5, "disagree": 0, "too_close_to_tell": 1}, "mean_difference": 0.105, "mean_absolute_difference_as_percent_of_the_mean_size": 1.1, "mean_absolute_difference_in_changes_between_members_as_percent_of_their_mean_size": 6.1}, "B2GP-PLYP-D3(BJ) against ωB97M-V": {"on_each_member's_sign": {"agree": 4, "disagree": 0}, "on_each_pair's_order": {"agree": 5, "disagree": 0, "too_close_to_tell": 1}, "mean_difference": 0.0325, "mean_absolute_difference_as_percent_of_the_mean_size": 0.3, "mean_absolute_difference_in_changes_between_members_as_percent_of_their_mean_size": 4.4}, "CCSD(T) against ωB97M-V": {"on_each_member's_sign": {"agree": 2, "disagree": 0}, "on_each_pair's_order": {"agree": 1, "disagree": 0}, "mean_difference": 0.085, "mean_absolute_difference_as_percent_of_the_mean_size": 0.9, "mean_absolute_difference_in_changes_between_members_as_percent_of_their_mean_size": 1.0}}}, {"quantity": "the threshold at 0 K of dissociative attachment, with the electron on what remains, in eV", "methods_and_checks": ["A threshold is the least energy that an electron has to bring for the parts at rest, with no barrier or resonance calculated, and a negative one means that the step gives out energy. Single points in PySCF, in a triple-zeta basis with diffuse functions (quadruple zeta for CCSD(T)), on ωB97X-D3(BJ) structures, with a shared spin–orbit shift and, unless the value is vertical, zero-point energy. A member may never have been made. Each ion has the lowest form that any start reached. Other isomers weren't searched for, and may lie lower. Thresholds of attachment aren't checked against measurements."], "members": [{"member": "e⁻ + BBr3(py) → BBr2(py)⁻ + Br", "ωB97M-V": 1.99, "PBE0-D3(BJ)": 2.01, "r²SCAN-D4": 1.96, "B2GP-PLYP-D3(BJ)": 2.04, "CCSD(T)": 1.96}, {"member": "e⁻ + AlBr3(py) → AlBr2(py)⁻ (as loosely held pieces) + Br", "note": "AlBr2(py)⁻ has 1 stretched or broken Al–N bond (7.69 Å). Without the long bond, its pieces are AlBr2 (Hirshfeld charge -0.86) and C5H5N (Hirshfeld charge -0.13). So this value isn't comparable with an intact ion's. The methods disagree on the spin of AlBr2(py)⁻: the triplet is lower in r²SCAN-D4, by up to 0.05 eV. The relaxed AlBr2(py)⁻ is taken as the singlet in every method.", "ωB97M-V": 2.92, "PBE0-D3(BJ)": 3.05, "r²SCAN-D4": 3.23, "B2GP-PLYP-D3(BJ)": 3.12, "CCSD(T)": 3.03}, {"member": "e⁻ + GaBr3(py) → GaBr2(py)⁻ (as loosely held pieces) + Br", "note": "GaBr2(py)⁻ has 1 stretched or broken Ga–N bond (7.67 Å). Without the long bond, its pieces are GaBr2 (Hirshfeld charge -0.85) and C5H5N (Hirshfeld charge -0.15). So this value isn't comparable with an intact ion's.", "ωB97M-V": 1.22, "PBE0-D3(BJ)": 1.4, "r²SCAN-D4": 1.49, "B2GP-PLYP-D3(BJ)": 1.49}, {"member": "e⁻ + InBr3(py) → InBr2(py)⁻ (as loosely held pieces) + Br", "note": "InBr2(py)⁻ has 1 stretched or broken In–N bond (7.67 Å). Without the long bond, its pieces are InBr2 (Hirshfeld charge -0.85) and C5H5N (Hirshfeld charge -0.15). So this value isn't comparable with an intact ion's.", "ωB97M-V": 0.72, "PBE0-D3(BJ)": 0.78, "r²SCAN-D4": 0.84, "B2GP-PLYP-D3(BJ)": 0.77}], "agreement": {"margin": 0.05, "all methods": {"on_each_member's_sign": {"agree": 4, "disagree": 0}, "on_each_pair's_order": {"agree": 6, "disagree": 0}}, "PBE0-D3(BJ) against ωB97M-V": {"on_each_member's_sign": {"agree": 4, "disagree": 0}, "on_each_pair's_order": {"agree": 6, "disagree": 0}, "mean_difference": 0.0975, "mean_absolute_difference_as_percent_of_the_mean_size": 5.7, "mean_absolute_difference_in_changes_between_members_as_percent_of_their_mean_size": 7.5}, "r²SCAN-D4 against ωB97M-V": {"on_each_member's_sign": {"agree": 4, "disagree": 0}, "on_each_pair's_order": {"agree": 6, "disagree": 0}, "mean_difference": 0.168, "mean_absolute_difference_as_percent_of_the_mean_size": 10.7, "mean_absolute_difference_in_changes_between_members_as_percent_of_their_mean_size": 15.9}, "B2GP-PLYP-D3(BJ) against ωB97M-V": {"on_each_member's_sign": {"agree": 4, "disagree": 0}, "on_each_pair's_order": {"agree": 6, "disagree": 0}, "mean_difference": 0.143, "mean_absolute_difference_as_percent_of_the_mean_size": 8.3, "mean_absolute_difference_in_changes_between_members_as_percent_of_their_mean_size": 11.0}, "CCSD(T) against ωB97M-V": {"on_each_member's_sign": {"agree": 2, "disagree": 0}, "on_each_pair's_order": {"agree": 1, "disagree": 0}, "mean_difference": 0.04, "mean_absolute_difference_as_percent_of_the_mean_size": 2.9, "mean_absolute_difference_in_changes_between_members_as_percent_of_their_mean_size": 15.1}}}]}